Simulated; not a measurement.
{"formula": "AlPO4", "space_group": "P3_121", "property": "point defect", "of": {"defect": "Cl on O's site", "site": ["O", "6c", 0.1557, 0.7413, 0.7833]}, "method": {"name": "HSE06 supercell at one k-point, with the atoms held where r²SCAN left them after a search in PBEsol, and corrected for its size", "program": "VASP 6.6.1, with our DFT code for the band gap and the permittivities, and pydefect 0.10.1 for the correction"}, "notes": ["Only the nearest neighbours are listed, so longer bonds may be left out.", "The remaining notes are on the crystal's structure and ground state.", "The gap in r²SCAN is typically 20 to 30% too narrow, by our tests."], "caution": "Some of these results are doubtful; see the notes after them.", "structure": {"cell": {"a": 4.952, "c": 10.972}, "sites": [["Al", "3a", 0.4658, 0, "1/3"], ["P", "3b", 0.4659, 0, "5/6"], ["O", "6c", 0.1229, 0.7069, 0.2694], ["O", "6c", 0.1557, 0.7413, 0.7833]], "relaxed_in": "r²SCAN", "starting_structure": "a measured one from the Crystallography Open Database"}, "values": {"host_band_gap_eV": 7.71, "stable_charges": [1, -1], "transition_levels": [{"charges": "+1/-1", "above_valence_band_eV": 5.09, "below_conduction_band_eV": 2.62}]}, "ground_state": {"method": "r²SCAN", "program": "our DFT code", "energy_above_hull_meV_per_atom": 0, "magnetic_order": "none"}, "notes_on_the_results": {"notes": ["Charges from +1 to −1 were calculated, in a supercell of 72 atoms whose images lie 9.9 Å apart. There, at one mean-value k-point, away from Γ, VASP relaxed 13 defect structures with PBEsol, and then, with r²SCAN, the best at each charge that the defect held. A relaxation stops, often at its first step in the second functional, once it is predicted to gain under 4 meV more in the first or 8 meV in the second, and that gain is counted. One that runs out of steps may have up to 50 meV left. The size correction (after Kumagai and Oba) uses a static permittivity of 4.5. Of two sites it is on the one that is lowest at a charge of +1, by 0.11 eV in PBEsol. Its other charges were started only there, and on another site its levels may differ.", "VASP then ran HSE06 on three of the defect's structures and on the perfect cell, with the atoms held. Those are the states that were stable in r²SCAN or might become so, and the hybrid hasn't tested any other charge. The valence-band top is the perfect cell's highest level, moved by r²SCAN's step from its k-point to the true top, and the gap of 7.7 eV is HSE06's by our DFT code.", "As the Fermi level rises through the gap, the defect's charge goes from +1 to −1. (+1/−1) lies 5.09 eV above the valence-band top and 2.62 eV below the conduction-band bottom. It takes more than one electron at once (negative U), and there the charge 0 lies 0.38 eV higher.", "Counting from the valence-band top, the study from r²SCAN's energies, in the same gap, has (+1/−1) at 5.07 eV.", "At a charge of +1, it has 1 P at 1.98 Å, where O had 1 P at 1.53 Å and 1 Al at 1.74 Å (of which 1 Al is now 3.10 Å away), and lies 0.4 Å off the site, and one Al atom has moved 1.4 Å away from the defect's site. At a charge of −1, it has 2 Al at 2.26 to 2.53 Å and 2 O at 2.65 to 2.74 Å, where O had 1 P at 1.53 Å and 1 Al at 1.74 Å (of which 1 P is now 2.99 Å away), and lies 1.7 Å off the site.", "At a charge of −1 at least one starting structure didn't settle, or rearranged the whole cell, and is left out.", "HSE06 often makes so wide a gap too narrow, by a few tenths of an eV or, in the widest, by over 2 eV, so levels may lie further from one edge or both than is given, and one just inside the true gap may be missed."], "on_the_method": {"known_error": "Twenty donors' levels were 0.13 eV from measured ones on average, but the eight deeper than 0.1 eV were 0.3 off and the worst 1.2."}}, "run_times": {"this_property": ["Our DFT code, r²SCAN single point (18 atoms, 75 k-points): 11 s on 4 vCPUs (AMD EPYC).", "Our DFT code, HSE06 single point with band energies (18 atoms, 36 k-points, bands at 1 k-point): 36 s on 16 vCPUs (AMD EPYC).", "Our DFT code, r²SCAN single point with band energies (18 atoms, 108 k-points, bands at 4 k-points): 8 s on 4 vCPUs (AMD EPYC).", "Our DFT code, r²SCAN DFPT Γ-point phonons, permittivity and Born charges with their ground state (18 atoms, 75 k-points, further k-points of its own for the field's response): 34 s on 16 vCPUs (AMD EPYC).", "pydefect, finite-size charge corrections, 13 runs: 2 s each on 4 vCPUs (AMD EPYC), summing to 26 s.", "Its runs, timed or not, include those on the perfect crystal, and the semilocal search for the defect's structures."]}}